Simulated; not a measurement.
{"series": "The ions of MCp(NMe2)2, in the gas", "what_changes": "the central atom, M", "about": "These values are gathered from the members' own records, and the series may have further members that aren't given here. A pair of members is compared in the methods that have both. The methods disagree on it if two put it in opposite orders, each by more than any stated margin, and it's otherwise too close to tell if one is within that margin. Signs are counted likewise. A percentage is null where the mean size is within the margin. Agreement between methods doesn't show that they're right.", "quantities": [{"quantity": "the vertical ionisation energy, in eV", "methods_and_checks": ["Single points in PySCF, in a triple-zeta basis with diffuse functions (quadruple zeta for CCSD(T)), on ωB97X-D3(BJ) structures, with a shared spin–orbit shift and, unless the value is vertical, zero-point energy. A member may never have been made. The check that follows covers only the members that are marked as within it. On 24 measured vertical ionisation energies of transition metals' compounds (d⁰ and d¹⁰ halides and oxides, metallocenes and two carbonyls), ωB97M-V is off by a mean of 0.22 eV (2.3%), which passes the limit of 5% that was set beforehand, as do its trends."], "members": [{"member": "ZrCp(NMe2)2", "ωB97M-V": 5.4, "PBE0-D3(BJ)": 5.37, "r²SCAN-D4": 5.38, "B2GP-PLYP-D3(BJ)": 5.29}, {"member": "HfCp(NMe2)2", "ωB97M-V": 5.42, "PBE0-D3(BJ)": 5.45, "r²SCAN-D4": 5.53, "B2GP-PLYP-D3(BJ)": 5.36}], "agreement": {"margin": 0.05, "all methods": {"on_each_member's_sign": {"agree": 2, "disagree": 0}, "on_each_pair's_order": {"agree": 0, "disagree": 0, "too_close_to_tell": 1}}, "PBE0-D3(BJ) against ωB97M-V": {"on_each_member's_sign": {"agree": 2, "disagree": 0}, "on_each_pair's_order": {"agree": 0, "disagree": 0, "too_close_to_tell": 1}, "mean_difference": 0.0, "mean_absolute_difference_as_percent_of_the_mean_size": 0.6, "mean_absolute_difference_in_changes_between_members_as_percent_of_their_mean_size": null}, "r²SCAN-D4 against ωB97M-V": {"on_each_member's_sign": {"agree": 2, "disagree": 0}, "on_each_pair's_order": {"agree": 0, "disagree": 0, "too_close_to_tell": 1}, "mean_difference": 0.045, "mean_absolute_difference_as_percent_of_the_mean_size": 1.2, "mean_absolute_difference_in_changes_between_members_as_percent_of_their_mean_size": null}, "B2GP-PLYP-D3(BJ) against ωB97M-V": {"on_each_member's_sign": {"agree": 2, "disagree": 0}, "on_each_pair's_order": {"agree": 0, "disagree": 0, "too_close_to_tell": 1}, "mean_difference": -0.085, "mean_absolute_difference_as_percent_of_the_mean_size": 1.6, "mean_absolute_difference_in_changes_between_members_as_percent_of_their_mean_size": null}}}, {"quantity": "the adiabatic ionisation energy, in eV", "methods_and_checks": ["Single points in PySCF, in a triple-zeta basis with diffuse functions (quadruple zeta for CCSD(T)), on ωB97X-D3(BJ) structures, with a shared spin–orbit shift and, unless the value is vertical, zero-point energy. A member may never have been made. Each ion has the lowest form that any start reached. Other isomers weren't searched for, and may lie lower. The check that follows covers only the members that are marked as within it. On 23 measured adiabatic ionisation energies of transition metals' compounds (small oxides, carbonyls, Cp compounds and three monofluorides), ωB97M-V is off by a mean of 0.22 eV (2.9%), which passes the limit of 5% that was set beforehand, as do its trends."], "members": [{"member": "ZrCp(NMe2)2", "ωB97M-V": 5.26, "PBE0-D3(BJ)": 5.21, "r²SCAN-D4": 5.23, "B2GP-PLYP-D3(BJ)": 5.14}, {"member": "HfCp(NMe2)2", "ωB97M-V": 5.22, "PBE0-D3(BJ)": 5.22, "r²SCAN-D4": 5.27, "B2GP-PLYP-D3(BJ)": 5.16}], "agreement": {"margin": 0.05, "all methods": {"on_each_member's_sign": {"agree": 2, "disagree": 0}, "on_each_pair's_order": {"agree": 0, "disagree": 0, "too_close_to_tell": 1}}, "PBE0-D3(BJ) against ωB97M-V": {"on_each_member's_sign": {"agree": 2, "disagree": 0}, "on_each_pair's_order": {"agree": 0, "disagree": 0, "too_close_to_tell": 1}, "mean_difference": -0.025, "mean_absolute_difference_as_percent_of_the_mean_size": 0.5, "mean_absolute_difference_in_changes_between_members_as_percent_of_their_mean_size": null}, "r²SCAN-D4 against ωB97M-V": {"on_each_member's_sign": {"agree": 2, "disagree": 0}, "on_each_pair's_order": {"agree": 0, "disagree": 0, "too_close_to_tell": 1}, "mean_difference": 0.01, "mean_absolute_difference_as_percent_of_the_mean_size": 0.8, "mean_absolute_difference_in_changes_between_members_as_percent_of_their_mean_size": null}, "B2GP-PLYP-D3(BJ) against ωB97M-V": {"on_each_member's_sign": {"agree": 2, "disagree": 0}, "on_each_pair's_order": {"agree": 0, "disagree": 0, "too_close_to_tell": 1}, "mean_difference": -0.09, "mean_absolute_difference_as_percent_of_the_mean_size": 1.7, "mean_absolute_difference_in_changes_between_members_as_percent_of_their_mean_size": null}}}, {"quantity": "the adiabatic electron affinity, in eV", "methods_and_checks": ["Single points in PySCF, in a triple-zeta basis with diffuse functions (quadruple zeta for CCSD(T)), on ωB97X-D3(BJ) structures, with a shared spin–orbit shift and, unless the value is vertical, zero-point energy. A member may never have been made. Each ion has the lowest form that any start reached. Other isomers weren't searched for, and may lie lower. The check that follows covers only the members that are marked as within it. On 36 measured adiabatic electron affinities of transition metals' compounds (mostly oxides and carbonyls, with only two halides), ωB97M-V is off by a mean of 0.20 eV (9.8%), which passes the limit of 12% that was set beforehand, as do its trends."], "members": [{"member": "ZrCp(NMe2)2", "note": "In ωB97M-V the anion lies above the neutral and a free electron, so it's at best metastable. ZrCp(NMe2)2⁻ holds its electron so weakly that more diffuse functions might bind it markedly more. The triplet of ZrCp(NMe2)2⁻ lies too close to its singlet to be sure of its spin.", "ωB97M-V": -0.01, "PBE0-D3(BJ)": 0.0, "r²SCAN-D4": 0.04, "B2GP-PLYP-D3(BJ)": 0.12}, {"member": "HfCp(NMe2)2", "note": "In ωB97M-V the anion lies above the neutral and a free electron, so it's at best metastable. HfCp(NMe2)2⁻ holds its electron so weakly that more diffuse functions might bind it markedly more.", "ωB97M-V": -0.02, "PBE0-D3(BJ)": 0.01, "r²SCAN-D4": 0.03, "B2GP-PLYP-D3(BJ)": 0.12}], "agreement": {"margin": 0.05, "all methods": {"on_each_member's_sign": {"agree": 0, "disagree": 0, "too_close_to_tell": 2}, "on_each_pair's_order": {"agree": 0, "disagree": 0, "too_close_to_tell": 1}}, "PBE0-D3(BJ) against ωB97M-V": {"on_each_member's_sign": {"agree": 0, "disagree": 0, "too_close_to_tell": 2}, "on_each_pair's_order": {"agree": 0, "disagree": 0, "too_close_to_tell": 1}, "mean_difference": 0.02, "mean_absolute_difference_as_percent_of_the_mean_size": null, "mean_absolute_difference_in_changes_between_members_as_percent_of_their_mean_size": null}, "r²SCAN-D4 against ωB97M-V": {"on_each_member's_sign": {"agree": 0, "disagree": 0, "too_close_to_tell": 2}, "on_each_pair's_order": {"agree": 0, "disagree": 0, "too_close_to_tell": 1}, "mean_difference": 0.05, "mean_absolute_difference_as_percent_of_the_mean_size": null, "mean_absolute_difference_in_changes_between_members_as_percent_of_their_mean_size": null}, "B2GP-PLYP-D3(BJ) against ωB97M-V": {"on_each_member's_sign": {"agree": 0, "disagree": 0, "too_close_to_tell": 2}, "on_each_pair's_order": {"agree": 0, "disagree": 0, "too_close_to_tell": 1}, "mean_difference": 0.135, "mean_absolute_difference_as_percent_of_the_mean_size": null, "mean_absolute_difference_in_changes_between_members_as_percent_of_their_mean_size": null}}}, {"quantity": "the peak of the total cross section for ionisation by electrons, in Å²", "methods_and_checks": ["The binary-encounter-Bethe (BEB) model, on PySCF's Hartree–Fock orbitals with its threshold moved to DFT's ionisation energy, or on G₀W₀'s levels from ωB97X-D3(BJ). Both have core potentials beyond Ne. On 1 measured peak cross section of a transition metal's compound, BEB on Hartree–Fock's levels is off by 0.30 Å² (2.0%), but that is too few to judge."], "members": [{"member": "ZrCp(NMe2)2", "BEB on Hartree–Fock's levels": 31.5, "BEB on G₀W₀'s levels": 36.3}, {"member": "HfCp(NMe2)2", "BEB on Hartree–Fock's levels": 31.3, "BEB on G₀W₀'s levels": 36.0}], "agreement": {"BEB on G₀W₀'s levels against BEB on Hartree–Fock's levels": {"on_each_member's_sign": {"agree": 2, "disagree": 0}, "on_each_pair's_order": {"agree": 1, "disagree": 0}, "mean_difference": 4.75, "mean_absolute_difference_as_percent_of_the_mean_size": 15.1, "mean_absolute_difference_in_changes_between_members_as_percent_of_their_mean_size": 50.0}}}, {"quantity": "the mean static electronic polarisability, in Å³", "methods_and_checks": ["ωB97M-V without its VV10 term, in PySCF, with all electrons in x2c-TZVPPall and diffuse functions. The polarisability is the electronic part alone, from the dipole in small static fields. The check that follows covers only the members that are marked as within it. On 16 measured polarisabilities (of hydrides, halides, three metallocenes and OsO4), ωB97M-V is off by a mean of 0.31 Å³ (3.6%), which passes the limit of 6% that was set beforehand, as do its trends."], "members": [{"member": "ZrCp(NMe2)2", "ωB97M-V": 25.3}, {"member": "HfCp(NMe2)2", "ωB97M-V": 25.2}]}]}